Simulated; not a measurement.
{"title": "HCl replacing NH₂ on (*N)(*O)₂Si(NH₂), on amorphous Si₂N₂O with 1.7 NH₂, 3.4 OH and 3.4 NH per nm², at site 2", "sort": "exchange of an end group", "process": "chemical etching, by neutral molecules or atoms in a vacuum, with no ions, light or solvent", "equation": "(*N)(*O)₂Si(NH₂) + HCl(g) → (*N)(*O)₂SiCl + NH₃(g)", "notation": "A star marks an atom that is bound to the rest of the solid, a dot a dangling bond, and (g) one molecule or atom in the gas.", "surface": "amorphous Si₂N₂O with 1.7 NH₂, 3.4 OH and 3.4 NH per nm². The values are those of this slab's site 2 alone, and a glass's other sites can differ widely, even with the same formula.", "molecules": ["HCl, hydrogen chloride"], "series": [{"series": "A molecule breaks one of a surface atom's bonds (the proton's relay: none; the surface: amorphous Si₂N₂O with 1.7 NH₂, 3.4 OH and 3.4 NH per nm²; the site: 2; the bond: to NH₂; the atom's end groups: (NH₂); the atom's bonds to the solid: 3)", "what_changes": "the etchant", "here": "HCl"}, {"series": "A molecule breaks one of a surface atom's bonds (the etchant: HCl; the proton's relay: none; the atom's end groups: (NH₂); the atom's bonds to the solid: 3; the kind of bond: an end group's)", "what_changes": "the surface and its site", "here": "amorphous Si₂N₂O with 1.7 NH₂, 3.4 OH and 3.4 NH per nm²; site 2; (*N)(*O)₂Si(NH₂); bond to NH₂"}], "method": {"slab": "The slab was cut from a glass that learned NEP potentials quenched from the melt, and that r²SCAN+rVV10 relaxed to zero stress. Its lower part is held, and the cut bonds there are capped with H. The learned PET-MAD-S 1.6 annealed both the glass and the slab's top, and r²SCAN+rVV10 then chose among several forms. For this record DFT relaxed all but the 43 held atoms of the slab's 115 (Si₃₅N₃₈H₂₄O₁₈), in a periodic cell of 10.92 by 10.79 Å at 90° (1.18 nm²) that is 25 Å high. The cell's sides and the held atoms' places were set beforehand, with our DFT code, another plane-wave PAW code.", "dft": "Plane-wave PAW DFT in VASP 6.6.1, with a cutoff of 500 eV, the Γ point alone, Gaussian smearing of 0.01 eV and a dipole correction. Each gas is one molecule in a box, at the same cutoff. The PAW datasets are VASP's Cl_h, H_GW, N_GW_new, O_GW_new and Si, whose projectors are applied in real space on slabs. Structures were converged on r²SCAN+rVV10's own forces, to 0.03 eV/Å unless a doubt says otherwise, by our optimiser, in which a learned potential only chooses the next point. Each energy is then a single point from a fresh start, with its total moment held at a whole number. Where a closed shell on a slab had orbitals that polarise easily, or a narrow gap, a start with opposed moments was tried too, and a triplet if that won, if the gap was narrow or, in r²SCAN+rVV10, if one atom had filled and empty levels close together. A molecule with a small gap was tried at other total moments. Other methods began from r²SCAN+rVV10's moments, and on a slab kept an open shell's total. The lowest state is given, and that search can miss a lower one. The values in HSE06-D3(BJ), rev-vdW-DF2 and RPBE are such single points on r²SCAN+rVV10's structures, and not those methods' own minima or saddles. RPBE has no dispersion term, so can put a state that dispersion binds, as it does a large adsorbed molecule, far too high. Short launches in RPBE start each run, seed its spins, and print the charges of r²SCAN+rVV10's orbitals, which they then hold still. Their energies and forces, of which VASP can warn, aren't used. HSE06's exact exchange is on VASP's coarser grid (PRECFOCK = Fast), which by an estimate puts about 1% of such cases off by 0.02 to 0.05 eV, or over 10% of a small value.", "search": "Paths were searched with the potential PET-MAD (PET-MAD-S 1.6, learned from r²SCAN without spin), with D3(BJ) added. From 1 choice of reacting atoms it relaxed 179 poses with the bonds half made, tried to climb from 31 of them to saddles, and drove the bonds from 16 other starts, and found 12 paths, repeats included. 8 of the lowest paths were then tried in DFT. The record gives one that runs downhill from the gas if there is one, and otherwise the lowest, preferring those without side reactions. Each saddle has a negative curvature in DFT, and was followed down on both sides. A lower path, or another reaction altogether, may exist. Any barrier between the gas and the path's start wasn't searched for in DFT. Beside those counts, a second search from 40 new starts, with another learned potential, offered DFT two further paths. The lowest product was also sought by a second search, from new starts. Adsorbed forms were then sought again, by 228 relaxations on PET-MAD, this time also keeping those in which a proton passes to a base. Some began on the nearby NH₂ groups, which was only tried for hydrogen halides. DFT relaxed 3 of the new forms, which gave the adsorbed complex.", "zero_point_terms": "They are harmonic, from the vibrations of 9 atoms at and around the reacting bonds, with all the others held. DFT's are from central differences of 0.03 Å, which soften the turning of an X–H, so that a free H₂'s or HF's reads up to about 200i cm⁻¹. "}, "known_errors": ["Where 17 saddles from the same search were set against experiments, mostly for small molecules on silicon and metals, r²SCAN+rVV10's energy from the gas was off by 0.38 eV on average (70% of their mean size), and too low in 16. Against seven measured activation energies of eliminations from silanes, halodisilanes and germanes in the gas, r²SCAN+rVV10 with zero-point terms was off by 0.18 eV on average (8%), and missed our mark on the changes between like reactions (0.28 eV off, or about 100% of their mean size). On those molecules ωB97M-V (7%) and CCSD(T) (5%) met our marks. The highest step of one atom's removal didn't predict the measured activation energies of eight whole etches of Si and SiO₂, and missed our mark. Three of those, all by halogens or their atoms, had a stage for which no path to a stable product was found, and the other five were off by 0.8 eV on average (about 80%). These checks, and any counts of repeated searches, are from calculations in our DFT code, another code. The quickest 26 of 28 steps that were searched afresh in both codes had the same sort of outcome, though in one a search found only a part of the path. Their r²SCAN+rVV10 barriers and other energies differed by a mean 0.018 eV (under 2%), and by at most 0.05 eV but for two reaction energies (0.13 and 0.28 eV), whose searches probably found different products. The other 2 weren't compared.", "In a random 44 steps with a whole barrier, a harder search from another seed moved that by a mean 0.04 eV (3%), and lowered no highest saddle by over 0.05 eV, but in two it found only a barrier 0.3 or 0.5 eV (5 or 48%) higher. Of eight with a partial or stray path, it lowered one by 1.05 eV (75% of those barriers' mean). Of 11 with no barrier, it gave a saddle in one. ", "Energies are electronic ones, extrapolated to no smearing, with no zero-point, thermal or entropy terms and no spin–orbit coupling. They hold for this slab and coverage, and the slab's size wasn't varied for this case.", "A lower adsorbed form may still lie nearby. "], "doubts": ["This is one patch of 1.2 nm² of one glass, whose sites differ from each other and from other patches'. Its top has tetrahedra that share an edge, which may be unusually reactive.", "Some of these results are doubtful; see the notes after them."], "reacting_bonds": {"mechanism_searched": "The reacting Si atom gains Cl, and the N atom from which it parts gains H.", "site_and_mechanism": "directly", "bonds_to_form": ["Si84–Cl116", "N113–H117"], "bonds_to_break": ["Cl116–H117", "Si84–N113"]}, "outcome": "One saddle was found on the path.", "values": [{"quantity": "barrier, for a later part of the step"}, {"quantity": "saddle's energy from the gas, for a later part of the step"}, {"quantity": "reverse barrier, for a part of the step"}, {"quantity": "adsorption energy"}, {"quantity": "reaction energy", "definition": "The energy of the products apart less that of the reactants apart. It's negative where the step releases energy. The surface after was relaxed from this path's end, and may not be in its lowest form.", "eV": {"r²SCAN+rVV10": -0.41, "HSE06-D3(BJ)": -0.44, "rev-vdW-DF2": -0.4, "RPBE": -0.43}, "agreement": "The slab's 3 methods with dispersion agree on the sign, and span 0.04 eV, or 10% of r²SCAN+rVV10's value. RPBE, without dispersion, has the same sign as r²SCAN+rVV10.", "zero_point_term_to_add_eV": {"r²SCAN+rVV10": 0.07}}, {"quantity": "reaction energy before anything leaves", "definition": "The energy of the path's end less that of the reactants apart.", "eV": {"r²SCAN+rVV10": -0.94, "HSE06-D3(BJ)": -0.99, "rev-vdW-DF2": -0.93, "RPBE": -0.61}, "agreement": "The slab's 3 methods with dispersion agree on the sign, and span 0.06 eV, or 6% of r²SCAN+rVV10's value. RPBE, without dispersion, has the same sign as r²SCAN+rVV10.", "zero_point_term_to_add_eV": {"r²SCAN+rVV10": 0.14}}, {"quantity": "desorption energy of what leaves", "definition": "The energy of the products apart less that of the path's end. It includes the surface's relaxation afterwards, and no barrier to it was searched for.", "eV": {"r²SCAN+rVV10": 0.53, "HSE06-D3(BJ)": 0.55, "rev-vdW-DF2": 0.53, "RPBE": 0.18}, "agreement": "The slab's 3 methods with dispersion agree on the sign, and span 0.02 eV, or 4% of r²SCAN+rVV10's value. RPBE, without dispersion, has the same sign as r²SCAN+rVV10.", "zero_point_term_to_add_eV": {"r²SCAN+rVV10": -0.06}}], "notes": ["In the adsorbed complex a proton is already shared or has passed to a base, and no other bond has changed. That is the lowest state found before the highest saddle.", "A separate search over sites and conformers found no product of this equation alone that lies more than 0.05 eV below this path's."], "states": {"about": "All of these are r²SCAN+rVV10's, unless a key names another method. An atom's number is its place in the cell, and a bonded neighbour is any atom within about 1.3 times the sum of the covalent radii, which at a saddle can be a mere contact. Energies count from the surface before the step, with any arriving gas far away. An imaginary wavenumber is from DFT's curvature along a direction that the optimiser's model gave, so its size is roughly a lower limit. Stiff vibrations are the harmonic ones above 1300 cm⁻¹, of the atoms around the reacting bonds alone. A slab's gap and edges are those of the whole thin slab at its k-points, surface states and underside included, so they aren't the material's own. Where a molecule has no bound empty level, its LUMO is a state of its box. The dipole is the whole cell's, and is positive where its positive end is on top. Bader's charges are from VASP's smooth valence density, in basins that critic2 found, and in tests lay up to 0.23 e from those of our DFT code (about 6% of Si's, and 10% of H's). ", "in_order": [{"state": "the surface before the step", "is": "a minimum", "lengths_Å": {"Si84–N113": 1.71}, "stiff_vibrations_per_cm": [1572, 3529, 3615], "bonded_neighbours_Å": {"Si84": "O74 1.63, O78 1.64, N113 1.71, N77 1.72", "N113": "H114 1.01, H115 1.01, Si84 1.71"}, "bader_charges_e": {"Si84": 3.19, "N113": -1.69}, "gap_eV": {"r²SCAN+rVV10": 4.44, "HSE06-D3(BJ)": 5.19}, "band_edges_from_the_vacuum_eV": {"r²SCAN+rVV10": {"highest_filled": -5.58, "lowest_empty": -1.14}, "HSE06-D3(BJ)": {"highest_filled": -6.25, "lowest_empty": -1.06}}, "dipole_e_Å": -0.11}, {"state": "the arriving gas", "is": "a molecule of HCl", "lengths_Å": {"Cl116–H117": 1.28}, "stiff_vibrations_per_cm": [2979], "bonded_neighbours_Å": {"Cl116": "H117 1.28", "H117": "Cl116 1.28"}, "bader_charges_e": {"Cl116": -0.3, "H117": 0.3}, "homo_lumo_gap_eV": {"r²SCAN+rVV10": 7.79, "HSE06-D3(BJ)": 8.3}}, {"state": "the adsorbed complex", "is": "a minimum off the path, the lowest that was found before the step's heavy atoms react, which may lie at another site", "lengths_Å": {"Cl116–H117": 1.84, "H117–N113": 1.1, "Cl116–H110": 1.96}, "stiff_vibrations_per_cm": [1427, 1580, 1595, 2184, 3418, 3498], "bonded_neighbours_Å": {"H110": "O109 0.99", "N113": "H115 1.02, H114 1.02, H117 1.10, Si84 1.82", "Cl116": "none", "H117": "N113 1.10"}, "bader_charges_e": {"N113": -1.54, "Cl116": -0.73, "H117": 0.54, "sum over the atoms from the gas": -0.19}, "gap_eV": {"r²SCAN+rVV10": 4.44, "HSE06-D3(BJ)": 5.22}, "dipole_e_Å": -0.51}, {"state": "the path's start", "is": "a minimum", "energy_eV": -0.77, "lengths_Å": {"Si84–Cl116": 3.96, "N113–H117": 1.12, "Cl116–H117": 1.8, "Si84–N113": 1.82}, "stiff_vibrations_per_cm": [1425, 1568, 1588, 2032, 3427, 3501], "bonded_neighbours_Å": {"Si84": "O78 1.61, O74 1.61, N77 1.69, N113 1.82", "N113": "H114 1.02, H115 1.02, H117 1.12, Si84 1.82", "Cl116": "none", "H117": "N113 1.12"}, "bader_charges_e": {"Si84": 3.18, "N113": -1.54, "Cl116": -0.73, "H117": 0.53, "sum over the atoms from the gas": -0.19}, "gap_eV": {"r²SCAN+rVV10": 4.47, "HSE06-D3(BJ)": 5.27}, "dipole_e_Å": -0.56}, {"state": "the saddle", "is": "a saddle", "energy_eV": -0.15, "lengths_Å": {"Si84–Cl116": 2.26, "N113–H117": 1.02, "Cl116–H117": 2.9, "Si84–N113": 2.09}, "angles_deg": {"H117–Cl116–Si84": 58, "N113–Si84–Cl116": 77, "Cl116–H117–N113": 69, "Si84–N113–H117": 105}, "stiff_vibrations_per_cm": [1631, 1641, 3377, 3481, 3528], "bonded_neighbours_Å": {"Si84": "O74 1.63, O78 1.68, N77 1.77, N113 2.09, Cl116 2.26", "N113": "H114 1.02, H115 1.02, H117 1.02, Si84 2.09", "Cl116": "Si84 2.26", "H117": "N113 1.02"}, "bader_charges_e": {"Si84": 3.12, "N113": -1.4, "Cl116": -0.76, "H117": 0.5}, "gap_eV": {"r²SCAN+rVV10": 4.25, "HSE06-D3(BJ)": 5.04}, "dipole_e_Å": -0.12}, {"state": "the path's end", "is": "a minimum", "energy_eV": -0.94, "lengths_Å": {"Si84–Cl116": 2.06, "N113–H117": 1.02, "Cl116–H117": 2.98, "Si84–N113": 4.41}, "stiff_vibrations_per_cm": [1649, 1669, 3382, 3507, 3554], "bonded_neighbours_Å": {"Si84": "O74 1.62, O78 1.62, N77 1.70, Cl116 2.06", "N113": "H114 1.01, H117 1.02, H115 1.02", "Cl116": "Si84 2.06", "H117": "N113 1.02"}, "bader_charges_e": {"Si84": 3.15, "N113": -1.28, "Cl116": -0.78, "H117": 0.43}, "gap_eV": {"r²SCAN+rVV10": 4.48, "HSE06-D3(BJ)": 5.27}, "dipole_e_Å": -0.23}, {"state": "the surface after the step", "is": "a minimum", "lengths_Å": {"Si84–Cl116": 2.05}, "bonded_neighbours_Å": {"Si84": "O74 1.62, O78 1.62, N77 1.70, Cl116 2.05", "Cl116": "Si84 2.05"}, "bader_charges_e": {"Si84": 3.15, "Cl116": -0.78}, "gap_eV": {"r²SCAN+rVV10": 4.48, "HSE06-D3(BJ)": 5.27}, "band_edges_from_the_vacuum_eV": {"r²SCAN+rVV10": {"highest_filled": -6.01, "lowest_empty": -1.52}, "HSE06-D3(BJ)": {"highest_filled": -6.68, "lowest_empty": -1.4}}, "dipole_e_Å": -0.38}, {"state": "the leaving gas", "is": "a molecule of NH₃", "lengths_Å": {"N113–H117": 1.01}, "stiff_vibrations_per_cm": [1661, 1663, 3447, 3570, 3570], "bonded_neighbours_Å": {"N113": "H117 1.01, H115 1.01, H114 1.01", "H117": "N113 1.01"}, "bader_charges_e": {"N113": -1.23, "H117": 0.41}, "homo_lumo_gap_eV": {"r²SCAN+rVV10": 6.21, "HSE06-D3(BJ)": 6.75}}]}, "structures": {"about": "Positions in Å of the reacting groups and the atoms that hold them, with the vacuum along +z. The minima and saddles are r²SCAN+rVV10's. The slab is periodic in its plane, so two bonded atoms may be printed a cell apart.", "the path's start": "O74 6.62 1.06 14.66; N77 4.36 2.45 14.87; O78 6.82 3.77 15.11; Si84 5.99 2.40 15.31; N113 6.10 2.08 17.09; H114 5.48 2.67 17.64; H115 5.90 1.11 17.31; Cl116 8.75 2.70 18.14; H117 7.13 2.28 17.48", "the saddle": "O74 6.64 1.03 14.64; N77 4.38 2.43 14.92; O78 6.63 3.77 15.00; Si84 6.04 2.27 15.50; N113 5.20 1.03 16.96; H114 5.39 1.36 17.90; H115 4.19 0.88 16.87; Cl116 7.59 2.30 17.14; H117 5.68 0.13 16.85", "the path's end": "O74 6.61 1.05 14.68; N77 4.35 2.44 14.88; O78 6.78 3.74 14.93; Si84 5.99 2.39 15.34; N113 3.71 -0.77 17.42; H114 3.33 -1.30 18.19; H115 4.21 -1.42 16.81; Cl116 6.20 2.20 17.38; H117 4.41 -0.14 17.80"}, "notes_on_the_results": {"doubts": ["At the path's start Cl116–H117 parted already. No saddle was located for that, and one may lie higher."]}, "run_times": ["search for the step's paths with the learned potential PET-MAD and D3(BJ) (117 atoms): 6,799 s on 16 vCPUs (AMD EPYC).", "starts for a second search with the learned potential PET-MAD and D3(BJ) (117 atoms): 354 s on 8 vCPUs (Intel Xeon).", "searches for saddles and their ends with a learned potential, and not DFT (117 atoms): 174 s on one shared H100.", "single points on a second search's paths with the learned potential PET-MAD and D3(BJ) (117 atoms): 221 s on 4 vCPUs (AMD EPYC).", "r²SCAN+rVV10 relaxation in VASP, with the learned potential PET-MAD choosing the steps, 13 runs (113 to 117 atoms): 231 to 841 s each on 32 vCPUs (AMD EPYC, Intel Xeon).", "r²SCAN+rVV10 single point in VASP, after a rough start in RPBE, 14 runs (113 to 117 atoms): 139 to 484 s each on 32 vCPUs (AMD EPYC, Intel Xeon).", "r²SCAN+rVV10 relaxation of a molecule in VASP, with the learned potential PET-MAD choosing the steps, 3 runs (2 to 4 atoms): 57 to 85 s each on 8 vCPUs (AMD EPYC).", "r²SCAN+rVV10 single point of a molecule in VASP, after a rough start in RPBE, 3 runs (2 to 4 atoms): 77 to 98 s each on 8 vCPUs (AMD EPYC, Intel Xeon).", "r²SCAN+rVV10 search for saddles and their ends in VASP, with the learned potential PET-MAD choosing the steps (117 atoms): 9,335 s on 32 vCPUs (Intel Xeon).", "search for the lowest product with the learned potential PET-MAD and D3(BJ) (117 atoms): 365 s on 16 vCPUs (AMD EPYC).", "first guesses at the step's saddles with the learned potential PET-MAD and D3(BJ) (117 atoms): 433 s on 16 vCPUs (AMD EPYC).", "relaxations with a learned potential, and not DFT (113 atoms): 19 s on one shared H100.", "checks of the proposed structures with the learned potential PET-MAD and D3(BJ) (117 atoms): 51 s on 8 vCPUs (AMD EPYC).", "rev-vdW-DF2 single point of a molecule in VASP, after a rough start in RPBE, 2 runs (2 to 4 atoms): 39 to 48 s each on 8 vCPUs (AMD EPYC).", "RPBE single point of a molecule in VASP, after a rough start in RPBE, 2 runs (2 to 4 atoms): 21 to 26 s each on 8 vCPUs (AMD EPYC).", "HSE06-D3(BJ) single point of a molecule in VASP, after a rough start in RPBE, 2 runs (2 to 4 atoms): 31 to 37 s each on 8 vCPUs (AMD EPYC).", "rev-vdW-DF2 single point in VASP, after a rough start in RPBE, 7 runs (113 to 117 atoms): 149 to 247 s each on 16 vCPUs (AMD EPYC, Intel Xeon).", "RPBE single point in VASP, after a rough start in RPBE, 7 runs (113 to 117 atoms): 99 to 171 s each on 16 vCPUs (AMD EPYC, Intel Xeon).", "HSE06-D3(BJ) single point in VASP, after a rough start in RPBE, 7 runs (113 to 117 atoms): 244 to 290 s each on 32 vCPUs (AMD EPYC).", "r²SCAN+rVV10 force constants by finite differences in VASP, 7 runs (113 to 117 atoms): 2,239 to 3,584 s each on 32 vCPUs (AMD EPYC, Intel Xeon).", "r²SCAN+rVV10 force constants by finite differences in VASP, 2 runs (2 to 4 atoms): 359 to 643 s each on 8 vCPUs (AMD EPYC).", "search for adsorbed complexes with the learned potential PET-MAD and D3(BJ), 2 runs (117 atoms): 798 to 826 s each on 16 vCPUs (AMD EPYC)."]}